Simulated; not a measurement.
{"material": "amorphous SiO₂/largely crystalline HfO₂ with an oxide layer of 50% Gd and 50% Tm", "family": "dipole layers between amorphous silica and largely crystalline hafnia", "design": {"dopant": "Tm", "codopant": "Gd", "share": 50}, "added_cations_1e14_per_cm2": {"Gd": 3.63, "Tm": 3.63}, "method": "Learned potentials made this structure. NEP89 quenched the two films, and PET-MAD relaxed them, and then, with every mass set to 25 u, melted the middle of the stack at 5000 K, held it at 3200 K for 4.5 ps, cooled it to 1400 K in 9 ps and then to 100 K, and relaxed it. r²SCAN in VASP at 420 eV (PAW, Γ point, dipole correction) then relaxed it for up to 12 steps, towards 0.12 eV/Å. Atoms tagged 0 stayed where the potentials put them, and those tagged 2 moved as one body. A threshold shift is the vacuum step of a blank, which is the same stack with a layer of HfO₂, less this stack's. The learned potential is poor for open 4f shells, so it melted Y in place of Gd, and only the DFT relaxation tells the two apart. There Gd is trivalent, with its 4f electrons held in the core, so their levels are left out of the gap. The learned potential is poor for open 4f shells, so it melted Lu in place of Tm, and only the DFT relaxation tells the two apart. There Tm is trivalent, with its 4f electrons held in the core, so their levels are left out of the gap. Our DFT code has no PAW file of Eu, Gd or Yb with 4f in the core, so VASP calculated these cells. The undoped ones are our DFT code's.", "check_against_measurements": "This method missed its check: for six elements, differences between mean shifts were 0.32 V off, where 0.25 was allowed and predicting no change gives 0.44. That supports a large change's direction, and not its size. The other quantities are unchecked. Measured with Gd alone, in other stacks: about −0.35 V from a cap of unknown dose, though +0.11 V without the gate's silicon overlayer (Caraveo-Frescas et al., Applied Physics Letters, 2012). No measured shift was compared for Tm.", "limits": "There is no silicon channel, gate metal or fixed charge, and the layer was put at the interface by hand. The potentials have no explicit long-range electrostatics. PET-MAD's energies favour large dipoles more than r²SCAN's do, so it probably exaggerates differences between layers. The slab's free faces can set its gap. The melt's height is fixed by an assumed volume for each oxide, which the added thickness mostly repeats.", "note": "This is one small glass. Its step scatters from glass to glass by 0.6 to 1.2 V, depending on the layer, so only the mean of many is a prediction. A state's shares are of its weight inside VASP's PAW spheres, and another division would give other shares.", "caution": "Some of these results are doubtful; see the notes after them.", "zero_of_the_shifts": "The blank only adds HfO₂ to HfO₂, which should shift nothing, yet its vacuum step lies 0.26 ± 0.05 V from that of the stack with no layer, for an unknown cause. So the zero of these shifts is unsure by about that much, and those from the blank were mostly more negative than the measured ones.", "threshold_shift_of_all_cells_V": {"mean": -0.281, "standard_error": 0.082, "cells": 128, "mean_from_the_stack_with_no_layer": -0.016}, "r2SCAN": {"vacuum_step_hafnia_less_silica_eV": -1.338, "slab_gap_eV": 3.53, "highest_filled_state_shares": {"Si": 0.0, "O": 0.93, "Hf": 0.0, "Gd": 0.02, "Tm": 0.05}, "lowest_empty_state_shares": {"Si": 0.01, "O": 0.15, "Hf": 0.84, "Gd": 0.0, "Tm": 0.0}, "threshold_shift_V": -0.804, "largest_force_left_eV_per_angstrom": 0.192, "dopants": {"Gd": {"effective_coordination_number": 5.21, "oxygen_bond_angstrom": 2.286, "share_of_its_oxygens_on_Si": 0.67, "share_of_its_oxygens_on_Hf": 0.38}, "Tm": {"effective_coordination_number": 4.68, "oxygen_bond_angstrom": 2.19, "share_of_its_oxygens_on_Si": 0.63, "share_of_its_oxygens_on_Hf": 0.53}}, "Si_O_Si_bridges": 35, "oxygens_on_one_Si": 26, "O_O_bonds": 0}, "structure_from_the_learned_potentials": {"cell_angstrom": [10.5, 10.5, 29.0], "elements": "Si Si O O O Si O Si Si O O Si O O Si O O O O O O Si O O Si Si Si Si O O O Si O O O O Si O Si O O O O O Si O O O Si O O Si O Si O O Si O O O Si O Si O O O O O Si O Si O Hf O Hf O O O O O O O O O Hf Hf Hf Hf O O O O O O O Hf Hf Hf O O O O O Hf Hf O O O O Hf O Hf O O O Hf O Hf Hf O Hf O O Hf O O O O Hf Hf Hf O Hf O O O O O Hf O Hf O O O Gd Tm O Gd O Tm Gd O Tm Gd Tm O O O O O O O O O", "tags": "11010011101110000100101101000010011000100000001101111100010111110011101111111111112121212122211211222122222122221212212212121221212111212111122211111111111111111111", "positions_angstrom": [[8.934, 5.234, 14.774], [5.652, 7.489, 9.325], [6.332, 1.3, 5.042], [4.83, 0.873, 18.062], [5.314, 8.679, 8.25], [4.929, 1.329, 5.896], [4.065, 10.382, 9.753], [8.542, 5.142, 9.951], [7.682, 1.725, 19.686], [9.841, 3.925, 6.769], [5.827, 6.188, 16.297], [6.522, 10.161, 14.346], [1.399, 3.052, 11.308], [1.359, 10.039, 5.289], [8.41, 9.022, 7.236], [3.289, 8.158, 5.469], [5.456, 6.79, 6.266], [8.972, 6.691, 9.472], [3.045, 9.826, 7.482], [9.927, 9.384, 6.807], [4.405, 6.563, 9.869], [8.284, 3.799, 7.231], [2.088, 0.545, 11.498], [4.663, 6.235, 13.827], [10.483, 0.13, 5.934], [4.457, 6.417, 15.433], [7.74, 1.018, 5.817], [6.879, 6.454, 6.96], [4.402, 2.863, 5.976], [0.426, 1.409, 6.804], [6.532, 8.791, 13.564], [3.821, 6.833, 6.248], [3.861, 0.31, 5.206], [1.714, 2.224, 13.698], [7.703, 4.4, 18.324], [8.003, 7.577, 6.631], [0.567, 2.962, 7.196], [3.082, 6.84, 7.727], [1.22, 1.689, 12.242], [7.867, 2.301, 6.803], [8.279, 9.181, 8.828], [9.19, 0.723, 5.063], [6.716, 6.516, 8.579], [3.444, 5.372, 5.622], [4.472, 10.071, 8.255], [1.948, 3.514, 6.621], [4.604, 1.295, 11.721], [3.747, 9.127, 12.056], [2.856, 9.693, 5.852], [4.011, 3.234, 18.088], [7.658, 5.36, 11.255], [3.331, 5.74, 8.906], [6.648, 7.976, 10.533], [4.593, 2.08, 16.974], [8.104, 3.951, 8.823], [0.556, 2.949, 8.814], [3.469, 4.04, 6.571], [5.857, 2.881, 16.44], [7.447, 10.14, 6.598], [3.434, 5.261, 16.069], [5.294, 2.046, 12.996], [9.042, 8.346, 11.504], [0.948, 3.928, 10.047], [10.079, 4.71, 10.523], [3.98, 4.497, 8.076], [5.157, 0.792, 7.43], [2.043, 5.12, 9.679], [4.378, 3.241, 13.514], [3.652, 0.054, 11.323], [7.414, 4.981, 6.535], [8.338, 8.096, 10.098], [9.397, 9.102, 15.668], [7.699, 5.696, 19.925], [5.368, 0.737, 14.038], [7.779, 8.859, 19.731], [0.512, 7.942, 13.281], [0.192, 10.372, 19.165], [6.214, 2.542, 20.116], [9.94, 4.513, 13.686], [9.86, 1.536, 15.896], [3.534, 1.501, 15.939], [0.547, 7.709, 18.181], [2.453, 9.573, 23.949], [7.989, 7.03, 18.515], [2.45, 2.889, 22.424], [0.769, 1.581, 19.806], [5.95, 8.138, 22.429], [9.386, 7.701, 17.08], [4.201, 6.735, 21.943], [8.206, 3.928, 15.418], [9.452, 9.57, 23.954], [7.7, 9.257, 22.136], [2.45, 1.513, 23.896], [9.473, 8.069, 20.397], [1.272, 10.274, 14.391], [4.203, 0.224, 23.521], [1.46, 1.26, 15.624], [8.334, 0.256, 16.497], [2.451, 6.764, 23.899], [0.701, 9.257, 22.133], [0.704, 6.736, 21.942], [8.056, 1.716, 18.016], [0.701, 4.007, 22.131], [5.951, 2.89, 22.424], [7.702, 0.223, 23.522], [2.448, 4.322, 23.95], [7.699, 6.737, 21.943], [2.64, 5.679, 19.169], [4.2, 1.486, 21.94], [7.701, 5.473, 23.522], [0.703, 1.485, 21.938], [9.451, 2.889, 22.423], [8.396, 9.361, 17.905], [5.952, 4.318, 23.953], [7.205, 0.201, 19.866], [4.2, 5.473, 23.524], [7.702, 1.485, 21.939], [2.142, 4.243, 17.584], [0.702, 5.473, 23.521], [9.451, 6.76, 23.896], [1.829, 9.313, 18.755], [4.201, 4.007, 22.136], [6.034, 7.939, 20.304], [9.451, 8.139, 22.428], [2.098, 10.144, 16.98], [4.204, 9.26, 22.132], [9.451, 1.509, 23.892], [8.015, 0.411, 14.323], [2.452, 8.14, 22.426], [4.122, 1.772, 19.818], [0.702, 0.224, 23.52], [5.509, 5.503, 19.261], [4.136, 6.993, 19.713], [9.223, 2.337, 20.161], [5.95, 9.567, 23.958], [2.281, 7.919, 20.324], [9.452, 4.32, 23.951], [2.492, 2.837, 20.331], [5.938, 4.608, 17.481], [9.528, 5.306, 20.325], [0.666, 6.357, 19.762], [5.952, 1.507, 23.891], [7.702, 4.007, 22.134], [5.948, 6.758, 23.899], [2.639, 7.873, 13.405], [2.626, 4.195, 14.034], [1.458, 3.558, 15.844], [6.537, 6.838, 12.674], [9.557, 5.982, 16.076], [10.282, 6.238, 12.392], [9.491, 3.449, 17.279], [1.884, 5.819, 12.857], [9.933, 9.661, 13.542], [8.691, 2.494, 13.615], [4.195, 9.659, 16.631], [6.823, 2.493, 12.725], [6.397, 10.009, 16.01], [10.17, 1.206, 12.451], [3.862, 8.422, 18.339], [8.264, 6.37, 13.846], [0.414, 4.986, 18.209], [1.068, 2.448, 18.039], [3.757, 7.902, 15.476], [2.674, 0.388, 19.776]]}, "structure_after_r2SCAN": {"cell_angstrom": [10.5, 10.5, 29.0], "elements": "Si Si O O O Si O Si Si O O Si O O Si O O O O O O Si O O Si Si Si Si O O O Si O O O O Si O Si O O O O O Si O O O Si O O Si O Si O O Si O O O Si O Si O O O O O Si O Si O Hf O Hf O O O O O O O O O Hf Hf Hf Hf O O O O O O O Hf Hf Hf O O O O O Hf Hf O O O O Hf O Hf O O O Hf O Hf Hf O Hf O O Hf O O O O Hf Hf Hf O Hf O O O O O Hf O Hf O O O Gd Tm O Gd O Tm Gd O Tm Gd Tm O O O O O O O O O", "tags": "11010011101110000100101101000010011000100000001101111100010111110011101111111111112121212122211211222122222122221212212212121221212111212111122211111111111111111111", "positions_angstrom": [[9.302, 5.385, 14.712], [5.662, 7.493, 9.33], [6.332, 1.3, 5.042], [5.234, 0.998, 17.912], [5.314, 8.679, 8.25], [4.929, 1.329, 5.896], [4.129, 10.459, 9.741], [8.556, 5.12, 9.956], [8.178, 1.799, 19.607], [9.841, 3.925, 6.769], [6.121, 6.186, 16.188], [6.857, 10.346, 14.327], [1.541, 3.115, 11.273], [1.359, 10.039, 5.289], [8.41, 9.022, 7.236], [3.289, 8.158, 5.469], [5.456, 6.79, 6.266], [8.986, 6.661, 9.451], [3.045, 9.826, 7.482], [9.927, 9.384, 6.807], [4.411, 6.571, 9.861], [8.284, 3.799, 7.231], [2.222, 0.581, 11.472], [4.928, 6.349, 13.741], [10.483, 0.13, 5.934], [4.745, 6.471, 15.347], [7.74, 1.018, 5.817], [6.879, 6.454, 6.96], [4.402, 2.863, 5.976], [0.426, 1.409, 6.804], [6.932, 8.998, 13.515], [3.821, 6.833, 6.248], [3.861, 0.31, 5.206], [1.957, 2.278, 13.647], [8.22, 4.49, 18.226], [8.003, 7.577, 6.631], [0.567, 2.962, 7.196], [3.082, 6.84, 7.727], [1.406, 1.758, 12.212], [7.867, 2.301, 6.803], [8.279, 9.181, 8.828], [9.19, 0.723, 5.063], [6.716, 6.516, 8.579], [3.444, 5.372, 5.622], [4.472, 10.071, 8.255], [1.948, 3.514, 6.621], [4.705, 1.38, 11.741], [3.984, 9.215, 12.05], [2.856, 9.693, 5.852], [4.523, 3.394, 17.973], [7.687, 5.334, 11.265], [3.344, 5.751, 8.906], [6.686, 7.982, 10.514], [4.989, 2.22, 16.841], [8.104, 3.951, 8.823], [0.556, 2.949, 8.814], [3.469, 4.04, 6.571], [6.298, 2.935, 16.282], [7.447, 10.14, 6.598], [3.659, 5.354, 15.909], [5.457, 2.134, 12.976], [9.094, 8.324, 11.454], [0.978, 3.939, 10.021], [10.1, 4.679, 10.512], [3.98, 4.497, 8.076], [5.157, 0.792, 7.43], [2.022, 5.167, 9.651], [4.58, 3.344, 13.516], [3.796, 0.125, 11.316], [7.414, 4.981, 6.535], [8.365, 8.082, 10.064], [9.71, 9.196, 15.555], [8.205, 5.798, 19.77], [5.617, 0.84, 14.052], [8.286, 8.948, 19.634], [0.721, 8.117, 13.053], [0.698, 10.442, 19.082], [6.717, 2.631, 20.024], [10.261, 4.643, 13.6], [10.294, 1.549, 15.887], [3.813, 1.778, 15.875], [1.039, 7.811, 18.046], [2.984, 9.629, 23.803], [8.473, 7.151, 18.372], [2.982, 2.944, 22.278], [1.296, 1.645, 19.688], [6.481, 8.193, 22.283], [9.854, 7.831, 16.982], [4.732, 6.79, 21.797], [8.518, 4.111, 15.365], [9.983, 9.625, 23.808], [8.231, 9.312, 21.991], [2.981, 1.568, 23.75], [9.99, 8.144, 20.263], [1.594, 10.288, 14.332], [4.734, 0.279, 23.375], [1.821, 1.302, 15.54], [8.731, 0.367, 16.459], [2.982, 6.819, 23.753], [1.232, 9.312, 21.988], [1.235, 6.791, 21.796], [8.493, 1.816, 17.936], [1.232, 4.062, 21.985], [6.482, 2.945, 22.278], [8.233, 0.278, 23.376], [2.98, 4.377, 23.804], [8.23, 6.792, 21.797], [3.142, 5.773, 19.026], [4.731, 1.541, 21.794], [8.232, 5.528, 23.376], [1.234, 1.54, 21.792], [9.982, 2.944, 22.277], [8.953, 9.495, 17.852], [6.483, 4.373, 23.807], [7.668, 0.274, 19.756], [4.732, 5.528, 23.379], [8.233, 1.54, 21.793], [2.596, 4.328, 17.462], [1.233, 5.528, 23.376], [9.982, 6.815, 23.751], [2.314, 9.392, 18.658], [4.732, 4.063, 21.99], [6.555, 7.999, 20.179], [9.982, 8.194, 22.282], [2.561, 10.223, 16.881], [4.735, 9.315, 21.986], [9.982, 1.564, 23.746], [8.311, 0.654, 14.323], [2.983, 8.195, 22.281], [4.618, 1.858, 19.686], [1.233, 0.279, 23.374], [6.026, 5.594, 19.098], [4.645, 7.048, 19.576], [9.743, 2.396, 20.046], [6.482, 9.622, 23.812], [2.792, 7.997, 20.198], [9.983, 4.375, 23.805], [3.015, 2.919, 20.207], [6.473, 4.63, 17.346], [10.028, 5.424, 20.195], [1.164, 6.454, 19.623], [6.483, 1.563, 23.745], [8.233, 4.063, 21.988], [6.479, 6.814, 23.753], [2.832, 8.053, 13.443], [2.782, 4.31, 13.957], [1.647, 3.694, 15.799], [6.804, 6.978, 12.685], [10.009, 6.116, 15.978], [10.542, 6.368, 12.256], [10.022, 3.548, 17.137], [2.105, 5.982, 12.807], [10.155, 9.782, 13.481], [8.854, 2.699, 13.452], [4.65, 9.722, 16.558], [6.971, 2.541, 12.595], [6.795, 10.118, 15.981], [10.355, 1.307, 12.42], [4.371, 8.51, 18.254], [8.624, 6.517, 13.789], [0.907, 5.091, 18.11], [1.596, 2.519, 17.953], [4.103, 7.974, 15.466], [3.172, 0.472, 19.656]]}, "notes_on_the_results": {"known_limit": "Where our DFT code holds a lanthanide's 4f shell in the core, it uses pslibrary's PAW files with an added f projector. That projector was set by agreement with VASP, so a repeat in VASP isn't wholly independent. "}, "run_times": ["melt and quench of 2 cells with the learned potential PET-MAD, 64 runs (164 atoms): 3,252 to 5,712 s each on 4 vCPUs (AMD EPYC, Intel Xeon).", "r²SCAN relaxation in VASP, 128 runs (164 atoms): 1,380 to 11,804 s each on 16 vCPUs (AMD EPYC, Intel Xeon).", "HSE06 single point in VASP, 4 runs (164 atoms): 1,364 to 2,276 s each on 16 vCPUs (AMD EPYC)."]}